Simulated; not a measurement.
{"formula": "CsCoHP3O10", "space_group": "C2", "property": "magnetic ground state among collinear orders", "method": {"name": "r²SCAN+U (U = 2.3 eV on Co)", "program": "dft", "known_error": "On oxides and halides with a U in our tests, it told rightly whether a magnet has a net moment or is an antiferromagnet in 158 of 184, missed measured ordered moments by 0.3 μB on average, and gave an order to 10 of 11 that really have none. Its competing phases and elements may have used any of our builds. Put on one zero, their energies agreed within 0.13 meV per atom in nine of ten, but about one magnetic run in fifty ended in another state."}, "notes": ["The moments are spins alone, and a site's is that within a sphere whose radius is about 0.4 of its atom's shortest bond.", "A label such as O2 counts that element's sites, in the structure's order.", "In our tests on oxides, the gap in r²SCAN with a U missed measured ones by 0.5 eV on average, and was about as often too wide as too narrow."], "caution": "Some of these results are doubtful; see the notes after them.", "structure": {"cell": {"a": 9.096, "b": 8.813, "c": 6.302, "beta": 112.45}, "sites": [["Cs", "2a", 0, 0, 0], ["Co", "2b", 0, 0.6668, 0.5], ["H", "2b", 0, 0.2557, 0.5], ["P", "2a", 0, 0.5687, 0], ["P", "4c", 0.1802, 0.3848, 0.3948], ["O", "4c", 0.0587, 0.2586, 0.3591], ["O", "4c", 0.0553, 0.6589, 0.8435], ["O", "4c", 0.1419, 0.4582, 0.1419], ["O", "4c", 0.1503, 0.8328, 0.529], ["O", "4c", 0.1636, 0.5111, 0.5485]], "relaxed_in": "r²SCAN+U (U = 2.3 eV on Co)", "starting_structure": "a calculated one from the Open Quantum Materials Database"}, "values": {"magnetic_order": "antiferromagnetic", "kind_of_order_is_decided_in_this_method": false, "net_moment_μB_per_formula_unit": 0.0, "site_moments_μB": {"Co": [3.11, -3.11], "O2": [0.05, -0.05], "O4": [0.06, -0.06], "O5": [0.1, -0.1]}, "list_of_orders": [{"order": "the ground state's order (spins opposed in all of the Co–Co pairs at 6.30 Å and all at 6.33 Å)", "energy_meV_per_magnetic_atom": -22}, {"order": "spins opposed in none of the Co–Co pairs at 6.30 Å and all at 6.33 Å", "energy_meV_per_magnetic_atom": -21}, {"order": "spins opposed in all of the Co–Co pairs at 6.30 Å and half at 6.33 Å", "energy_meV_per_magnetic_atom": -11.8}, {"order": "spins opposed in none of the Co–Co pairs at 6.30 Å and half at 6.33 Å", "energy_meV_per_magnetic_atom": -10.9}, {"order": "parallel spins", "energy_meV_per_magnetic_atom": 0}]}, "ground_state": {"method": "r²SCAN+U", "program": "dft", "energy_above_hull_meV_per_atom": 0}, "notes_on_the_results": {"notes": ["By their coarse meshes of k-points, the list's energies can be several meV off.", "Spins are opposed in all of the Co–Co pairs at 6.30 Å and in all at 6.33 Å. With its spins parallel, the net moment is 4.00 μB per formula unit, which counts the spin outside the spheres too.", "This is the lowest state found from seven collinear starts. The list's distances and energies, per Co, are from rougher runs with fewer k-points, on the structure relaxed from parallel spins. With the full k-points, and relaxed only where that promised a gain, this state lies 22 meV per Co below parallel spins. Relaxing this order promised next to no gain, so its structure is the one to which the parallel start relaxed. The list leaves out further states, from −1.0 up.", "The electrons with a U may settle in several states, and this is the lowest that a search found in this cell."]}}